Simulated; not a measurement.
{"material": "monolayer Bi₂Se₃ on Ni(100)", "family": "contacts to monolayer semiconductors", "design": {"channel": "Bi2Se3", "contact": "Ni", "face": "(100)"}, "system": "monolayer Bi₂Se₃ on Ni(100)", "channel": "Bi₂Se₃", "contact": "Ni", "contact_structure": "fcc", "contact_face": "(100)", "method": "One unstrained sheet on a slab of the contact, relaxed in r²SCAN+rVV10 by our DFT code, with 0.1 eV of Gaussian smearing, from a structure that the learned potential PET-MAD had chosen and relaxed. The Fermi level and the electrostatic potential are from r²SCAN+rVV10 single points in our DFT code. The work of separation is from r²SCAN+rVV10 single points on the whole and its two parts, in our DFT code. The free sheet's HSE06 band edges, from our DFT code, with spin–orbit shifts from HSE06 runs with and without the coupling in our DFT code, are placed by the electrostatic potential at the sheet's innermost atoms. The values are the cells' weighted mean. The check against measurements used spin–orbit shifts from r²SCAN+rVV10 in VASP, and wasn't repeated with the shifts that are used here.", "check_against_measurements": {"summary": "Against published spectra of 18 monolayers on clean conductors (such as those of Bruix et al.), hole barriers were 0.20 eV off (root mean square, and 0.64 at worst), and the change from one channel to another 0.13 eV off, while three monolayer transistors' electron barriers (Xing et al. and Liu et al.) were 0.16 to 0.63 eV under the calculated ones. The change from one contact to another is much less sure: in those spectra it was 0.23 eV off, no better than predicting no change (0.20), and in devices, mostly of thicker flakes that were calculated as one sheet, it was 0.34 eV off against 0.42, a gain that rests on one laboratory's series, with only 5 of 14 large calculated changes measured at half their size or more. One more measured contact gave no result, as its relaxation didn't settle. A later comparison, with one spectrum each of MoSSe, WSSe, PtTe₂, phosphorene, arsenene and PbI₂ (such as that of Sakano et al.), was worse: their hole barriers were 0.38 eV off (0.73 for phosphorene), and a change of channel 0.41 eV, against 0.73 for predicting none. Beyond those, only the dichalcogenides of Mo and W, PtSe₂, InSe and GaSe were compared. The other properties, the metallic compounds and most of the other contacts weren't.", "properties": {"electron barrier": {"bar": "missed, with an error of 0.23 eV in a change of contact in spectra, against 0.20 for predicting no change, though it met the bar in devices and, over all the spectra, for a change of channel", "least_change_taken_as_resolved": "0.45 eV"}, "hole barrier": {"bar": "missed, with an error of 0.23 eV in a change of contact in spectra, against 0.20 for predicting no change, though it met the bar in devices and, over all the spectra, for a change of channel", "least_change_taken_as_resolved": "0.45 eV"}}, "failed": {"a barrier's change between two contacts, against spectra": "an error in a change of 0.23 eV, against a bar of 0.40 and 0.20 for predicting no change, though it beat that against devices"}}, "limits": "This is an ideal, clean and static contact to an undoped sheet, unlike a metal that is evaporated straight onto one. The free sheet's edges are moved rigidly, which leaves out the contact's screening of the gap and the mixing of their states. Barriers read from transistors can be far lower. Only pure Fe, Co and Ni have spin, and no charge density wave is looked for, though a contact's free top layer can relax into one. The sheet can shift one thin slab's work function by up to about 0.3 eV.", "caution": "Some of these results are doubtful; see the notes after them.", "definitions": "The electron barrier is the sheet's conduction edge less the Fermi level, and the hole barrier the Fermi level less its valence edge. The spacing is between the two facing planes of atoms. The work of separation parts the two without letting either relax.", "free_sheet": {"structure": "quintuple layer", "lattice_A": [4.129, 4.129], "ionisation_energy_eV": 6.283, "electron_affinity_eV": 5.511}, "values": {"electron_barrier_eV": -0.691, "hole_barrier_eV": 1.463, "work_function_of_slab_underside_eV": 5.024, "vacuum_level_change_on_adding_sheet_eV": -0.078, "rigid_work_of_separation_J_per_m2": 4.426, "spacing_between_outer_planes_A": 1.564}, "cells": [{"contact_thickness": "5 planes", "contact_strains": [0.0318, -0.0072], "area_A2": 73.84, "weight": 0.5, "values": {"electron_barrier_eV": -0.629, "hole_barrier_eV": 1.401, "work_function_of_slab_underside_eV": 5.032, "vacuum_level_change_on_adding_sheet_eV": -0.043, "rigid_work_of_separation_J_per_m2": 4.344, "spacing_between_outer_planes_A": 1.565}, "largest_force_eV_per_A": 0.032, "structure_from_learned_potential": {"cell_A": [[0.0, 7.152, 0.0], [-10.324, -3.576, 0.0], [0.0, 0.0, 30.403]], "symbols": ["Bi", "Bi", "Se", "Se", "Se", "Bi", "Bi", "Se", "Se", "Se", "Bi", "Bi", "Se", "Se", "Se", "Bi", "Bi", "Se", "Se", "Se", "Bi", "Bi", "Se", "Se", "Se", "Ni", "Ni", "Ni", "Ni", "Ni", "Ni", "Ni", "Ni", "Ni", "Ni", "Ni", "Ni", "Ni", "Ni", "Ni", "Ni", "Ni", "Ni", "Ni", "Ni", "Ni", "Ni", "Ni", "Ni", "Ni", "Ni", "Ni", "Ni", "Ni", "Ni", "Ni", "Ni", "Ni", "Ni", "Ni", "Ni", "Ni", "Ni", "Ni", "Ni", "Ni", "Ni", "Ni", "Ni", "Ni", "Ni", "Ni", "Ni", "Ni", "Ni", "Ni", "Ni", "Ni", "Ni", "Ni", "Ni", "Ni", "Ni", "Ni", "Ni"], "positions_A": [[-10.998, 6.102, 21.78], [-9.641, 6.625, 17.816], [-10.982, 8.448, 19.837], [-10.293, 5.345, 15.23], [-9.024, 7.206, 23.334], [-6.931, 6.008, 21.66], [-5.001, 7.986, 17.788], [-7.058, 8.466, 19.731], [-6.869, 5.362, 15.302], [-4.85, 7.285, 23.285], [-9.039, 9.66, 21.873], [-6.455, 10.65, 18.003], [-9.064, 11.973, 19.942], [-6.971, 8.926, 15.29], [-6.927, 10.853, 23.303], [-2.78, 6.042, 21.873], [-0.014, 5.442, 15.695], [-2.896, 8.428, 19.542], [-3.414, 5.376, 15.305], [-0.761, 7.235, 23.403], [-4.879, 9.651, 21.7], [-2.265, 10.666, 18.005], [-4.884, 12.063, 19.76], [-3.432, 8.95, 15.309], [-2.886, 10.878, 23.329], [-1.711, 5.36, 13.761], [-10.326, 0.014, 13.778], [-3.442, 3.587, 13.807], [-1.72, 1.788, 13.757], [0.002, -0.014, 13.741], [-6.88, 3.569, 13.799], [-5.176, 1.788, 13.787], [-3.439, 0.003, 13.804], [-8.64, 1.781, 13.736], [-6.885, -0.004, 13.796], [-5.155, -1.783, 13.78], [-8.583, -1.795, 13.748], [-1.727, -0.005, 12.025], [-10.332, 1.783, 12.051], [-3.454, 5.365, 12.045], [-1.724, 3.579, 12.03], [-10.323, -1.786, 12.029], [-6.875, -1.789, 12.049], [-5.16, 3.575, 12.03], [-3.447, 1.789, 12.056], [-8.597, 3.571, 12.021], [-6.868, 1.788, 12.041], [-5.162, 0.002, 12.03], [-8.603, 0.001, 12.026], [-1.721, 1.788, 10.339], [-10.324, -3.576, 10.339], [-3.441, 0.0, 10.339], [-1.721, 5.364, 10.339], [-10.324, 0.0, 10.339], [-6.882, 0.0, 10.339], [-5.162, 5.364, 10.339], [-3.441, 3.576, 10.339], [-8.603, -1.788, 10.339], [-6.882, 3.576, 10.339], [-5.162, 1.788, 10.339], [-8.603, 1.788, 10.339], [-1.721, 3.576, 8.638], [-10.324, -1.788, 8.638], [-3.441, 1.788, 8.638], [-1.721, 0.0, 8.638], [-10.324, 1.788, 8.638], [-6.882, 1.788, 8.638], [-5.162, 0.0, 8.638], [-3.441, 5.364, 8.638], [-8.603, 0.0, 8.638], [-6.882, -1.788, 8.638], [-5.162, 3.576, 8.638], [-8.603, 3.576, 8.638], [-1.721, 5.364, 7.0], [-10.324, 0.0, 7.0], [-3.441, 3.576, 7.0], [-1.721, 1.788, 7.0], [-10.324, -3.576, 7.0], [-6.882, 3.576, 7.0], [-5.162, 1.788, 7.0], [-3.441, 0.0, 7.0], [-8.603, 1.788, 7.0], [-6.882, 0.0, 7.0], [-5.162, -1.788, 7.0], [-8.603, -1.788, 7.0]]}, "structure_after_dft": {"cell_A": [[0.0, 7.152, 0.0], [-10.324, -3.576, 0.0], [0.0, 0.0, 30.403]], "symbols": ["Bi", "Bi", "Se", "Se", "Se", "Bi", "Bi", "Se", "Se", "Se", "Bi", "Bi", "Se", "Se", "Se", "Bi", "Bi", "Se", "Se", "Se", "Bi", "Bi", "Se", "Se", "Se", "Ni", "Ni", "Ni", "Ni", "Ni", "Ni", "Ni", "Ni", "Ni", "Ni", "Ni", "Ni", "Ni", "Ni", "Ni", "Ni", "Ni", "Ni", "Ni", "Ni", "Ni", "Ni", "Ni", "Ni", "Ni", "Ni", "Ni", "Ni", "Ni", "Ni", "Ni", "Ni", "Ni", "Ni", "Ni", "Ni", "Ni", "Ni", "Ni", "Ni", "Ni", "Ni", "Ni", "Ni", "Ni", "Ni", "Ni", "Ni", "Ni", "Ni", "Ni", "Ni", "Ni", "Ni", "Ni", "Ni", "Ni", "Ni", "Ni", "Ni"], "positions_A": [[-11.159, 5.984, 21.68], [-9.818, 6.711, 17.79], [-11.175, 8.36, 19.836], [-10.296, 5.357, 15.27], [-9.21, 7.052, 23.263], [-7.133, 5.89, 21.59], [-5.11, 7.9, 17.729], [-7.222, 8.343, 19.705], [-6.821, 5.357, 15.42], [-5.047, 7.214, 23.194], [-9.192, 9.572, 21.783], [-6.687, 10.569, 18.002], [-9.23, 11.819, 19.888], [-7.04, 8.904, 15.34], [-7.041, 10.734, 23.224], [-2.967, 5.956, 21.788], [-0.022, 5.53, 15.79], [-2.99, 8.329, 19.46], [-3.334, 5.384, 15.386], [-0.963, 7.116, 23.324], [-5.032, 9.545, 21.599], [-2.513, 10.614, 17.913], [-5.06, 12.006, 19.68], [-3.452, 8.933, 15.438], [-3.049, 10.774, 23.223], [-1.69, 5.37, 13.788], [-10.323, 0.03, 13.823], [-3.437, 3.582, 13.85], [-1.737, 1.79, 13.787], [0.002, 0.004, 13.735], [-6.871, 3.577, 13.84], [-5.176, 1.783, 13.836], [-3.436, 0.006, 13.83], [-8.66, 1.79, 13.759], [-6.876, -0.016, 13.81], [-5.14, -1.786, 13.826], [-8.56, -1.794, 13.788], [-1.732, 0.003, 12.056], [-10.332, 1.782, 12.074], [-3.45, 5.361, 12.087], [-1.729, 3.577, 12.073], [-10.32, -1.774, 12.071], [-6.867, -1.792, 12.086], [-5.158, 3.576, 12.081], [-3.449, 1.792, 12.096], [-8.588, 3.578, 12.056], [-6.866, 1.79, 12.088], [-5.156, 0.003, 12.076], [-8.6, -0.003, 12.065], [-1.721, 1.788, 10.372], [-10.324, -3.576, 10.372], [-3.441, 0.0, 10.372], [-1.721, 5.364, 10.372], [-10.324, 0.0, 10.372], [-6.882, 0.0, 10.372], [-5.162, 5.364, 10.372], [-3.441, 3.576, 10.372], [-8.603, -1.788, 10.372], [-6.882, 3.576, 10.372], [-5.162, 1.788, 10.372], [-8.603, 1.788, 10.372], [-1.721, 3.576, 8.64], [-10.324, -1.788, 8.64], [-3.441, 1.788, 8.64], [-1.721, 0.0, 8.64], [-10.324, 1.788, 8.64], [-6.882, 1.788, 8.64], [-5.162, 0.0, 8.64], [-3.441, 5.364, 8.64], [-8.603, 0.0, 8.64], [-6.882, -1.788, 8.64], [-5.162, 3.576, 8.64], [-8.603, 3.576, 8.64], [-1.721, 5.364, 6.993], [-10.324, 0.0, 6.993], [-3.441, 3.576, 6.993], [-1.721, 1.788, 6.993], [-10.324, -3.576, 6.993], [-6.882, 3.576, 6.993], [-5.162, 1.788, 6.993], [-3.441, 0.0, 6.993], [-8.603, 1.788, 6.993], [-6.882, 0.0, 6.993], [-5.162, -1.788, 6.993], [-8.603, -1.788, 6.993]]}}, {"contact_thickness": "6 planes", "contact_strains": [0.0318, -0.0072], "area_A2": 73.84, "weight": 0.5, "values": {"electron_barrier_eV": -0.753, "hole_barrier_eV": 1.525, "work_function_of_slab_underside_eV": 5.017, "vacuum_level_change_on_adding_sheet_eV": -0.114, "rigid_work_of_separation_J_per_m2": 4.508, "spacing_between_outer_planes_A": 1.562}, "largest_force_eV_per_A": 0.032, "structure_from_learned_potential": {"cell_A": [[0.0, 7.152, 0.0], [-10.324, -3.576, 0.0], [0.0, 0.0, 32.237]], "symbols": ["Bi", "Bi", "Se", "Se", "Se", "Bi", "Bi", "Se", "Se", "Se", "Bi", "Bi", "Se", "Se", "Se", "Bi", "Bi", "Se", "Se", "Se", "Bi", "Bi", "Se", "Se", "Se", "Ni", "Ni", "Ni", "Ni", "Ni", "Ni", "Ni", "Ni", "Ni", "Ni", "Ni", "Ni", "Ni", "Ni", "Ni", "Ni", "Ni", "Ni", "Ni", "Ni", "Ni", "Ni", "Ni", "Ni", "Ni", "Ni", "Ni", "Ni", "Ni", "Ni", "Ni", "Ni", "Ni", "Ni", "Ni", "Ni", "Ni", "Ni", "Ni", "Ni", "Ni", "Ni", "Ni", "Ni", "Ni", "Ni", "Ni", "Ni", "Ni", "Ni", "Ni", "Ni", "Ni", "Ni", "Ni", "Ni", "Ni", "Ni", "Ni", "Ni", "Ni", "Ni", "Ni", "Ni", "Ni", "Ni", "Ni", "Ni", "Ni", "Ni", "Ni", "Ni"], "positions_A": [[-9.993, 0.28, 23.643], [-7.561, 1.466, 19.32], [-10.077, 2.708, 21.933], [-8.604, -0.038, 16.95], [-7.956, 1.494, 25.093], [-5.884, 0.285, 23.449], [-3.871, 1.377, 20.146], [-5.892, 2.657, 21.455], [-5.155, -0.005, 16.982], [-4.036, 1.482, 25.157], [-7.96, 3.896, 23.628], [-5.164, 3.58, 17.407], [-7.999, 6.361, 21.318], [-8.529, 3.56, 16.988], [-5.903, 5.148, 25.21], [-1.828, 0.182, 23.599], [0.1, 2.364, 19.744], [-1.891, 2.575, 21.709], [-1.735, 0.043, 16.99], [0.358, 1.37, 25.156], [-3.904, 3.874, 23.783], [-0.287, 5.365, 19.399], [-3.815, 6.23, 21.576], [-1.784, 3.584, 17.001], [-1.781, 4.899, 25.237], [-1.722, 5.373, 15.504], [-10.35, -0.005, 15.45], [-3.468, 3.57, 15.439], [-1.723, 1.799, 15.494], [0.012, 0.001, 15.487], [-6.847, 3.575, 15.436], [-5.171, 1.788, 15.489], [-3.448, 0.008, 15.461], [-8.597, 1.785, 15.468], [-6.868, -0.03, 15.44], [-5.147, -1.8, 15.476], [-8.596, -1.819, 15.455], [-1.723, 0.006, 13.754], [-10.332, 1.793, 13.725], [-3.441, 5.364, 13.728], [-1.716, 3.582, 13.733], [-10.333, -1.792, 13.723], [-6.876, -1.798, 13.714], [-5.16, 3.574, 13.747], [-3.449, 1.793, 13.726], [-8.617, 3.567, 13.732], [-6.877, 1.784, 13.723], [-5.159, -0.001, 13.73], [-8.61, -0.002, 13.742], [-1.721, 1.788, 12.037], [-10.324, -3.576, 12.037], [-3.441, 0.0, 12.037], [-1.721, 5.364, 12.037], [-10.324, 0.0, 12.037], [-6.882, 0.0, 12.037], [-5.162, 5.364, 12.037], [-3.441, 3.576, 12.037], [-8.603, -1.788, 12.037], [-6.882, 3.576, 12.037], [-5.162, 1.788, 12.037], [-8.603, 1.788, 12.037], [-1.721, 3.576, 10.337], [-10.324, -1.788, 10.337], [-3.441, 1.788, 10.337], [-1.721, 0.0, 10.337], [-10.324, 1.788, 10.337], [-6.882, 1.788, 10.337], [-5.162, 0.0, 10.337], [-3.441, 5.364, 10.337], [-8.603, 0.0, 10.337], [-6.882, -1.788, 10.337], [-5.162, 3.576, 10.337], [-8.603, 3.576, 10.337], [-1.721, 5.364, 8.638], [-10.324, 0.0, 8.638], [-3.441, 3.576, 8.638], [-1.721, 1.788, 8.638], [-10.324, -3.576, 8.638], [-6.882, 3.576, 8.638], [-5.162, 1.788, 8.638], [-3.441, 0.0, 8.638], [-8.603, 1.788, 8.638], [-6.882, 0.0, 8.638], [-5.162, -1.788, 8.638], [-8.603, -1.788, 8.638], [-1.721, 0.0, 7.0], [-10.324, 1.788, 7.0], [-3.441, 5.364, 7.0], [-1.721, 3.576, 7.0], [0.0, 1.788, 7.0], [-6.882, -1.788, 7.0], [-5.162, 3.576, 7.0], [-3.441, 1.788, 7.0], [-8.603, 3.576, 7.0], [-6.882, 1.788, 7.0], [-5.162, 0.0, 7.0], [-8.603, 0.0, 7.0]]}, "structure_after_dft": {"cell_A": [[0.0, 7.152, 0.0], [-10.324, -3.576, 0.0], [0.0, 0.0, 32.237]], "symbols": ["Bi", "Bi", "Se", "Se", "Se", "Bi", "Bi", "Se", "Se", "Se", "Bi", "Bi", "Se", "Se", "Se", "Bi", "Bi", "Se", "Se", "Se", "Bi", "Bi", "Se", "Se", "Se", "Ni", "Ni", "Ni", "Ni", "Ni", "Ni", "Ni", "Ni", "Ni", "Ni", "Ni", "Ni", "Ni", "Ni", "Ni", "Ni", "Ni", "Ni", "Ni", "Ni", "Ni", "Ni", "Ni", "Ni", "Ni", "Ni", "Ni", "Ni", "Ni", "Ni", "Ni", "Ni", "Ni", "Ni", "Ni", "Ni", "Ni", "Ni", "Ni", "Ni", "Ni", "Ni", "Ni", "Ni", "Ni", "Ni", "Ni", "Ni", "Ni", "Ni", "Ni", "Ni", "Ni", "Ni", "Ni", "Ni", "Ni", "Ni", "Ni", "Ni", "Ni", "Ni", "Ni", "Ni", "Ni", "Ni", "Ni", "Ni", "Ni", "Ni", "Ni", "Ni"], "positions_A": [[-9.978, 0.219, 23.541], [-7.289, 1.584, 19.175], [-10.064, 2.658, 21.839], [-8.629, -0.066, 17.075], [-7.974, 1.386, 25.039], [-5.9, 0.291, 23.43], [-3.854, 1.305, 20.059], [-5.829, 2.633, 21.484], [-5.138, -0.012, 17.031], [-3.986, 1.461, 25.084], [-8.001, 3.895, 23.54], [-5.17, 3.616, 17.476], [-8.022, 6.161, 21.524], [-8.51, 3.604, 17.057], [-5.885, 5.084, 25.104], [-1.842, 0.16, 23.455], [0.275, 2.245, 19.714], [-1.857, 2.587, 21.531], [-1.708, 0.039, 17.061], [0.288, 1.346, 25.085], [-3.884, 3.845, 23.672], [-0.032, 5.247, 19.302], [-3.828, 6.178, 21.486], [-1.841, 3.552, 17.075], [-1.808, 4.976, 25.111], [-1.729, 5.367, 15.547], [-10.352, 0.008, 15.5], [-3.473, 3.576, 15.459], [-1.718, 1.793, 15.51], [0.016, -0.002, 15.509], [-6.854, 3.596, 15.472], [-5.168, 1.796, 15.528], [-3.427, 0.006, 15.476], [-8.592, 1.788, 15.529], [-6.884, -0.012, 15.483], [-5.153, -1.787, 15.494], [-8.605, -1.796, 15.465], [-1.716, -0.003, 13.778], [-10.329, 1.79, 13.772], [-3.437, 5.366, 13.76], [-1.711, 3.581, 13.772], [-10.326, -1.788, 13.759], [-6.878, -1.784, 13.746], [-5.165, 3.573, 13.781], [-3.443, 1.789, 13.761], [-8.61, 3.57, 13.77], [-6.88, 1.787, 13.767], [-5.162, 0.005, 13.768], [-8.607, 0.013, 13.779], [-1.721, 1.788, 12.068], [-10.324, -3.576, 12.068], [-3.441, 0.0, 12.068], [-1.721, 5.364, 12.068], [-10.324, 0.0, 12.068], [-6.882, 0.0, 12.068], [-5.162, 5.364, 12.068], [-3.441, 3.576, 12.068], [-8.603, -1.788, 12.068], [-6.882, 3.576, 12.068], [-5.162, 1.788, 12.068], [-8.603, 1.788, 12.068], [-1.721, 3.576, 10.356], [-10.324, -1.788, 10.356], [-3.441, 1.788, 10.356], [-1.721, 0.0, 10.356], [-10.324, 1.788, 10.356], [-6.882, 1.788, 10.356], [-5.162, 0.0, 10.356], [-3.441, 5.364, 10.356], [-8.603, 0.0, 10.356], [-6.882, -1.788, 10.356], [-5.162, 3.576, 10.356], [-8.603, 3.576, 10.356], [-1.721, 5.364, 8.623], [-10.324, 0.0, 8.623], [-3.441, 3.576, 8.623], [-1.721, 1.788, 8.623], [-10.324, -3.576, 8.623], [-6.882, 3.576, 8.623], [-5.162, 1.788, 8.623], [-3.441, 0.0, 8.623], [-8.603, 1.788, 8.623], [-6.882, 0.0, 8.623], [-5.162, -1.788, 8.623], [-8.603, -1.788, 8.623], [-1.721, 0.0, 6.979], [-10.324, 1.788, 6.979], [-3.441, 5.364, 6.979], [-1.721, 3.576, 6.979], [0.0, 1.788, 6.979], [-6.882, -1.788, 6.979], [-5.162, 3.576, 6.979], [-3.441, 1.788, 6.979], [-8.603, 3.576, 6.979], [-6.882, 1.788, 6.979], [-5.162, 0.0, 6.979], [-8.603, 0.0, 6.979]]}}], "notes_on_the_results": {"notes": ["in the slab's own method the sheet's conduction edge lies at −0.18 eV from the Fermi level, so with 0.1 eV of smearing electrons enter that band and hold the Fermi level there; the electron barrier uses HSE06's edge with its spin–orbit shift, which lies at −0.51 eV from that one", "a negative electron barrier means that there is none, and its size is overstated, by up to 0.51 eV, since in the slab's own method, which has no spin–orbit coupling, that band begins to fill so much later", "a bond in the sheet has changed by over 10%, so the barriers only say where the free sheet's edges would lie"]}, "run_times": ["starting structure from the learned potential PET-MAD, 2 runs (85 to 97 atoms): 119 to 131 s each on 16 vCPUs (AMD EPYC, Intel Xeon).", "r²SCAN+rVV10 relaxation in our DFT code, 2 runs (85 to 97 atoms): 1,773 to 2,681 s each on 60 vCPUs (AMD EPYC).", "r²SCAN+rVV10 single point in our DFT code, 2 runs (85 to 97 atoms): 1,874 to 4,642 s each on 60 vCPUs (AMD EPYC).", "r²SCAN+rVV10 single points on the whole and its two parts in our DFT code, 2 runs (85 to 97 atoms): 1,061 to 1,792 s each on 60 vCPUs (AMD EPYC, Intel Xeon).", "HSE06 run on the free sheet of Bi₂Se₃ for its spin–orbit shifts, without the coupling, started from r²SCAN, in our DFT code (5 atoms): 58 s on 16 vCPUs (Intel Xeon).", "HSE06 run on the free sheet of Bi₂Se₃ for its spin–orbit shifts, with the coupling, started from r²SCAN, in our DFT code (5 atoms): 725 s on 16 vCPUs (Intel Xeon)."]}